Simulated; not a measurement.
{"material": "amorphous Nb₄₀Ti₃₄La₂₆ oxide", "family": "optical oxide films and glasses", "design": {"base": "Nb", "second": "La", "second_percent": 26, "third": "Ti", "third_percent": 34, "fourth": null, "fourth_percent": 0}, "nominal_atomic_percent": {"La": 8.47, "Nb": 13.03, "O": 67.43, "Ti": 11.07}, "method": "One cell of this glass, which learned potentials quenched from the melt and DFT then relaxed. One cell's values scatter about the glass's. Springs kept the hot anions from pairing. So fast a quench leaves more disorder than a real glass has, and the composition may really crystallise or unmix. VASP then calculated the cells in r²SCAN+rVV10 at one k-point, without spin. A cell counts as relaxed if no force is over 0.15 eV/Å. A learned potential proposes how the ions follow a strain or a field, and directions in which it slides are pinned. That can leave one cell's modulus a fifth too high. The moduli are Voigt's averages, an upper bound. Neighbours are counted within 1.32 times the cation's usual distance to its three nearest anions, and their means are over the cations. The mean bond length averages each kind of bond's median. The formation energy is from the elements' crystals and molecules, whose runs had their own cutoff and k-meshes, with no correction. The electrons' responses are plain r²SCAN's. The spectrum is of independent electrons on a finer mesh, with the empty bands raised by HSE06's shift. Tauc's line is fitted where α is 30,000 to 200,000 per cm, and no gap is given where it ends well below the cells' lowest transitions. The index is at 633 nm, from ε∞ in a finite field, with that spectrum's dispersion.", "check_against_measurements": {"summary": "Against measurements on dense films and bulk glasses of oxides and oxynitrides, this method's mean error, and its root-mean-square error in a change, were: density 1% low and 5% (45 cases); Young's modulus 18% low and 21% (29 cases); index 1% high and 3% (34 cases); dielectric constant κ 3% low and 37% (76 cases); Tauc gap 13% low and 23% (31 cases, and 1 with no value). Over amorphous materials of all sorts, they were 1% high and 2% for 50 bond lengths, and 1% high and 13% for 53 coordination numbers. No formation energy or thermal conductivity was compared.", "properties": {"density": {"bar": "met", "least_change_taken_as_resolved": "12%"}, "Young's modulus": {"bar": "missed, with an error in a change of 21% (23% among films), against a bar of 11% and 64% for predicting no change", "least_change_taken_as_resolved": "26%"}, "refractive index": {"bar": "missed, with an error in a change of 4.1% among films, against a bar of 3.5% and 19% for predicting no change", "least_change_taken_as_resolved": "7%"}, "dielectric constant κ": {"bar": "missed, with an error in a change of 37% (45% among films), against a bar of 15% and 90% for predicting no change", "least_change_taken_as_resolved": "57%"}, "Tauc gap": {"bar": "missed, with an error in a change of 23%, against a bar of 9% and 39% for predicting no change", "least_change_taken_as_resolved": "26%"}, "mean bond length": {"bar": "missed, with an error in a change of 2.7% among films, against a bar of 2% and 22% for predicting no change", "least_change_taken_as_resolved": "4%"}, "mean coordination number": {"bar": "missed, with an error in a change of 13% (15% among films), against a bar of 10% and 69% for predicting no change", "least_change_taken_as_resolved": "17%"}}}, "atoms_in_the_cell": {"La": 8, "Nb": 14, "O": 69, "Ti": 11}, "density_g_per_cm3": 4.817, "youngs_modulus_gpa": 71.689, "mean_coordination": 6.0, "mean_bond_length_angstrom": 2.124, "formation_energy_ev_per_atom": -3.24, "bulk_modulus_gpa": 76.547, "shear_modulus_gpa": 26.672, "failures": [], "structure_from_the_learned_potential": {"cubic_cell_side_angstrom": 11.161, "positions_angstrom": {"La": [[5.892, 3.702, 8.176], [3.066, 3.08, 2.005], [7.519, 0.167, 5.997], [9.789, 2.94, 1.035], [10.316, 5.906, 3.625], [6.109, 7.519, 5.021], [4.321, 8.798, 0.485], [1.454, 9.688, 8.439]], "Nb": [[8.45, 10.818, 1.468], [9.919, 2.578, 4.886], [7.18, 7.135, 10.229], [9.156, 7.998, 7.129], [6.732, 3.644, 4.286], [4.235, 1.247, 10.266], [0.961, 0.322, 4.702], [0.749, 6.113, 8.507], [0.672, 8.872, 2.265], [10.2, 1.442, 8.615], [6.303, 2.823, 0.979], [3.959, 10.17, 4.043], [2.967, 6.785, 3.692], [0.829, 0.499, 0.18]], "O": [[3.144, 0.575, 4.853], [1.819, 5.579, 9.904], [0.767, 1.938, 7.816], [10.614, 3.963, 6.029], [8.42, 9.082, 5.691], [6.335, 10.024, 7.666], [9.57, 1.497, 6.809], [1.787, 5.049, 7.093], [8.544, 4.54, 4.737], [1.397, 6.012, 4.108], [7.533, 6.5, 6.659], [11.058, 7.065, 1.614], [4.407, 5.394, 8.107], [1.522, 10.3, 3.287], [6.433, 5.416, 3.459], [0.89, 2.255, 5.003], [7.518, 10.011, 0.105], [0.966, 10.631, 6.226], [9.111, 2.693, 9.712], [9.805, 6.136, 8.182], [10.894, 8.411, 3.926], [8.334, 0.23, 8.717], [1.914, 7.386, 7.676], [3.373, 8.856, 9.54], [4.57, 7.901, 7.066], [1.406, 1.321, 1.669], [0.136, 7.572, 9.789], [7.992, 2.123, 4.616], [8.642, 7.51, 0.154], [3.587, 10.625, 7.464], [4.591, 1.552, 0.966], [8.301, 7.477, 3.508], [5.619, 1.449, 6.355], [0.004, 4.196, 8.836], [1.021, 4.058, 1.022], [7.863, 10.378, 3.239], [10.627, 8.883, 7.445], [4.898, 7.462, 2.811], [5.04, 4.28, 0.962], [5.871, 8.427, 9.686], [5.916, 4.035, 5.8], [6.07, 2.485, 10.29], [5.333, 10.899, 9.958], [10.92, 11.074, 9.383], [2.951, 2.987, 10.706], [9.955, 6.694, 5.824], [2.326, 7.936, 2.099], [8.19, 8.401, 8.814], [10.263, 0.617, 4.323], [2.542, 0.278, 10.355], [5.608, 9.945, 4.823], [4.194, 1.968, 8.505], [0.876, 9.749, 0.57], [4.247, 10.279, 2.257], [2.994, 2.767, 6.362], [9.888, 5.127, 10.922], [7.69, 3.997, 1.32], [7.419, 5.442, 9.553], [8.309, 3.966, 7.636], [9.832, 9.474, 2.001], [5.639, 2.778, 3.04], [3.601, 5.333, 2.609], [3.18, 8.563, 4.601], [5.925, 6.83, 0.498], [3.984, 6.133, 5.25], [0.297, 2.162, 10.41], [10.052, 0.56, 0.806], [7.683, 1.406, 1.434], [10.314, 3.379, 3.258]], "Ti": [[7.206, 10.174, 9.286], [10.337, 6.88, 11.155], [9.087, 8.985, 3.766], [8.841, 5.256, 6.422], [9.28, 4.477, 9.189], [3.93, 1.198, 6.72], [5.385, 5.818, 2.038], [3.429, 6.314, 7.026], [1.381, 3.798, 10.474], [4.65, 9.253, 8.252], [1.285, 3.253, 6.67]]}}, "structure_relaxed_by_dft": {"cubic_cell_side_angstrom": 11.17, "positions_angstrom": {"La": [[5.891, 3.725, 8.198], [3.069, 3.101, 1.977], [7.499, 0.162, 5.948], [9.81, 2.928, 1.025], [10.324, 5.915, 3.639], [6.099, 7.525, 5.023], [4.331, 8.799, 0.479], [1.457, 9.702, 8.438]], "Nb": [[8.468, 10.817, 1.464], [9.919, 2.591, 4.883], [7.192, 7.15, 10.242], [9.153, 8.001, 7.139], [6.721, 3.647, 4.294], [4.248, 1.248, 10.269], [0.961, 0.344, 4.706], [0.752, 6.126, 8.509], [0.668, 8.866, 2.284], [10.186, 1.424, 8.622], [6.315, 2.822, 0.995], [3.939, 10.173, 4.036], [2.973, 6.778, 3.683], [0.844, 0.497, 0.183]], "O": [[3.134, 0.574, 4.849], [1.832, 5.58, 9.898], [0.747, 1.95, 7.83], [10.601, 3.971, 6.043], [8.42, 9.09, 5.699], [6.347, 10.059, 7.686], [9.555, 1.485, 6.812], [1.778, 5.074, 7.084], [8.541, 4.538, 4.74], [1.402, 6.012, 4.12], [7.537, 6.522, 6.659], [11.072, 7.06, 1.635], [4.393, 5.406, 8.119], [1.52, 10.283, 3.318], [6.435, 5.428, 3.476], [0.877, 2.279, 5.028], [7.525, 9.981, 0.116], [0.943, 10.677, 6.239], [9.139, 2.703, 9.706], [9.808, 6.139, 8.192], [10.891, 8.413, 3.952], [8.375, 0.223, 8.771], [1.927, 7.403, 7.683], [3.383, 8.88, 9.536], [4.592, 7.906, 7.062], [1.404, 1.311, 1.693], [0.139, 7.563, 9.806], [7.991, 2.133, 4.611], [8.654, 7.505, 0.165], [3.589, 10.622, 7.449], [4.6, 1.558, 0.962], [8.307, 7.485, 3.504], [5.607, 1.446, 6.311], [0.016, 4.214, 8.829], [1.041, 4.059, 1.001], [7.898, 10.413, 3.252], [10.645, 8.86, 7.45], [4.906, 7.469, 2.81], [5.062, 4.295, 0.946], [5.879, 8.432, 9.675], [5.921, 4.046, 5.817], [6.077, 2.493, 10.307], [5.336, 10.902, 9.976], [10.951, 11.082, 9.412], [2.964, 2.982, 10.675], [9.958, 6.69, 5.838], [2.32, 7.921, 2.112], [8.202, 8.407, 8.83], [10.273, 0.647, 4.301], [2.542, 0.286, 10.353], [5.6, 9.953, 4.808], [4.243, 1.952, 8.498], [0.9, 9.768, 0.605], [4.213, 10.282, 2.245], [2.985, 2.767, 6.405], [9.904, 5.122, 10.933], [7.709, 3.99, 1.376], [7.428, 5.442, 9.582], [8.313, 3.982, 7.651], [9.849, 9.468, 2.0], [5.622, 2.787, 3.044], [3.628, 5.332, 2.608], [3.189, 8.554, 4.599], [5.945, 6.851, 0.501], [3.987, 6.131, 5.247], [0.302, 2.168, 10.427], [10.066, 0.552, 0.814], [7.677, 1.389, 1.416], [10.31, 3.391, 3.255]], "Ti": [[7.217, 10.183, 9.307], [10.35, 6.876, 0.006], [9.096, 8.99, 3.774], [8.831, 5.26, 6.416], [9.287, 4.499, 9.191], [3.926, 1.198, 6.72], [5.414, 5.827, 2.036], [3.425, 6.325, 7.021], [1.389, 3.801, 10.458], [4.661, 9.26, 8.245], [1.273, 3.265, 6.695]]}}, "run_times": ["melt and quench on the learned potential PET-MAD-S 1.6 (with VASP's single points, to correct its pressure), 6 runs (101 to 104 atoms): 6,020 to 7,643 s each on 4 vCPUs (AMD EPYC, Intel Xeon).", "r²SCAN+rVV10 relaxation in VASP, 6 runs (101 to 104 atoms): 490 to 1,703 s each on 16 vCPUs (AMD EPYC, Intel Xeon).", "r²SCAN response to a field in VASP, 4 runs (101 to 104 atoms): 2,447 to 5,023 s each on 16 vCPUs (AMD EPYC, Intel Xeon).", "r²SCAN+rVV10 force constants in VASP, 4 runs (101 to 104 atoms): 728 to 1,877 s each on 16 vCPUs (AMD EPYC, Intel Xeon).", "r²SCAN+rVV10 elastic constants in VASP, 6 runs (101 to 104 atoms): 1,344 to 1,886 s each on 16 vCPUs (AMD EPYC, Intel Xeon).", "HSE06 levels in VASP, 4 runs (101 to 104 atoms): 437 to 588 s each on 16 vCPUs (AMD EPYC, Intel Xeon).", "r²SCAN optical spectrum in VASP, 4 runs (101 to 104 atoms): 830 to 1,570 s each on 16 vCPUs (AMD EPYC, Intel Xeon).", "r²SCAN response to a field in VASP (again, by damped steps, as the Born charges had missed their sum rule), 2 runs (101 to 102 atoms): 3,202 to 7,106 s each on 16 vCPUs (AMD EPYC, Intel Xeon)."]}